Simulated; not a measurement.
{"formula": "YHfCu2Sn2", "space_group": "P-3m1", "property": "Bader charges", "method": {"name": "r²SCAN, with Bader's analysis of the density", "program": "our DFT code", "known_error": "In our tests on over 100 crystals, our DFT code's and VASP's mean charges of an element differed by 0.01 e in the median, and by about 0.3 e at most, in perchlorates, where our DFT code's match a calculation with all the electrons."}, "notes": ["A Bader charge is not an oxidation state: in a salt it's usually smaller, and in an alloy it also counts how the atoms share the space.", "Our own script averages the atoms' charges, and gives any maximum of the density on a bond between two like atoms of a non-metal or metalloid to those atoms.", "Electrons between the atoms, as in an electride, count as an atom's unless the density has a maximum there.", "The values leave out spin–orbit coupling."], "caution": "The crystal's structure or ground state is in some doubt; see the notes after the results.", "values": {"mean_charges_e": {"Y": 1.61, "Hf": 1.36, "Cu": -0.56, "Sn": -0.93}, "mean_basin_volumes_Å3": {"Y": 17.1, "Hf": 15.6, "Cu": 16.4, "Sn": 27.7}}, "structure": {"cell": {"a": 4.436, "c": 7.096}, "sites": [["Y", "1a", 0, 0, 0], ["Hf", "1b", 0, 0, 0.5], ["Cu", "2d", "1/3", "2/3", 0.3351], ["Sn", "2d", "1/3", "2/3", 0.7432]], "relaxed_in": "r²SCAN", "starting_structure": "a calculated one from the Open Quantum Materials Database"}, "ground_state": {"method": "r²SCAN", "program": "our DFT code", "energy_above_hull_meV_per_atom": 5, "magnetic_order": "none"}, "notes_on_the_results": {"notes": ["The remaining notes are on the crystal's structure and ground state.", "The crystal's relaxation moved far from the starting structure.", "The crystal's relaxation began in space group P3m1 with 6 atoms in the primitive cell, and ended within 0.03 Å of the higher symmetry of space group P-3m1."]}, "run_times": {"this_property": ["Our DFT code, r²SCAN single point with Bader charges (6 atoms, 847 k-points): 19 s on 4 vCPUs (AMD EPYC)."]}}